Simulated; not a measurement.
{"formula": "La4Bi2N", "space_group": "P2_1/m", "property": "plasma frequency and Fermi velocity", "method": {"name": "r²SCAN+rVV10", "program": "The DFT code and BoltzTraP2 26.3.1", "known_error": "In our tests on 28 metals, its plasma frequencies missed the measured ones by 13% in the median and were mostly too high, most of all in the magnets Fe and FeSn, at 1.7 and 2.6 times the measured."}, "notes": ["BoltzTraP2 interpolated the bands from 356 irreducible k-points. The sums over the Fermi surface are at 300 K, without spin–orbit coupling. The plasma frequency is Drude's, unscreened. All electrons are taken to have one mean free path λ, which isn't calculated. Correlations that make electrons heavier are left out.", "These are the figures of the magnetic order that is given, and can change much with that order.", "The remaining notes are on the crystal's structure and ground state.", "r²SCAN+rVV10 can give a metal moments that are too large, or that the real one lacks, and can choose the wrong order."], "values": {"plasma_frequency_eV": 1.45, "rms_fermi_velocity_1e5_m_per_s": 2.12, "resistivity_times_mean_free_path_1e-16_ohm_m2": 53.6, "lowest_plasma_frequency_eV": 0.89, "highest_plasma_frequency_eV": 2.11, "resistivity_times_mean_free_path_along_best_axis_1e-16_ohm_m2": 26.9, "resistivity_times_mean_free_path_along_worst_axis_1e-16_ohm_m2": 122, "spin_polarisation_of_current_percent": 54}, "structure": {"cell": {"a": 7.075, "b": 6.864, "c": 9.576, "beta": 108.48}, "sites": [["La", "2e", 0.0822, 0.25, 0.3471], ["La", "2e", 0.1631, 0.25, 0.9561], ["La", "4f", 0.4858, 0.0123, 0.7152], ["Bi", "2e", 0.7144, 0.25, 0.0402], ["Bi", "2e", 0.8213, 0.25, 0.5872], ["N", "2e", 0.302, 0.25, 0.2095]], "relaxed_in": "r²SCAN+rVV10", "starting_structure": "a calculated one from the Alexandria database"}, "ground_state": {"method": "r²SCAN+rVV10", "program": "dft", "energy_above_hull_meV_per_atom": 73, "magnetic_order": "ferromagnetic", "kind_of_order_is_decided_in_this_method": false}, "notes_on_the_results": {"notes": ["The plasma frequency is 2.11 eV along b, 1.05 at 5° from [10−1] and 0.89 at 13° from [101], with a root mean square of 1.45.", "The resistivity times λ is 26.9 × 10⁻¹⁶ Ω m² along b, 94.3 at 4° from [10−1] and 122 at 14° from [101], with a harmonic mean of 53.6.", "The mean plasma frequency is 1.28 eV for the majority spin and 0.69 eV for the minority spin, which add in squares. In these sums the two spins have 0.34 and 0.23 states per eV and atom, with root-mean-square velocities of 2.41 and 1.59 × 10⁵ m/s. With one relaxation time, the current's spin polarisation is 54%, in favour of the majority spin."]}, "run_times": {"this_property": ["r²SCAN+rVV10 single point with band energies, 5 runs (14 atoms, 200 k-points, spin-polarised): from 73 s (bands at 56 k-points) to 2.3 min (bands at 320 k-points) on 16 vCPUs (AMD EPYC), summing to 8.6 min.", "BoltzTraP2, band interpolation and Boltzmann transport, 3 runs (14 atoms, 15 bands): from 3 s (56 irreducible k-points) to 4 s (356 irreducible k-points) on 4 vCPUs (Intel Xeon), summing to 10 s.", "Together these used 2.3 vCPU-hours."]}}